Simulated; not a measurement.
{"formula": "Sc3Al", "space_group": "P6_3/mmc", "property": "magnetic ground state among collinear orders", "method": {"name": "r²SCAN", "program": "dft", "known_error": "On metals with no moment on V to Ni or in an f shell in our tests, it told rightly whether a magnet has a net moment or is an antiferromagnet in 4 of 7, gave moments to 7 of 18 that have no magnetic order, and made weak magnets' moments several times too large. Its competing phases and elements may have used any of our builds. Put on one zero, their energies agreed within 0.13 meV per atom in nine of ten, but about one magnetic run in fifty ended in another state."}, "notes": ["The moments are spins alone, and a site's is that within a sphere whose radius is about 0.4 of its atom's shortest bond.", "A label such as Sc1 counts that element's sites, in the structure's order.", "The polarisation is averaged over about 0.1 eV.", "r²SCAN can give a metal moments that are too large, or that the real one lacks, and can choose the wrong order."], "caution": "Some of these results are doubtful; see the notes after them.", "structure": {"cell": {"a": 6.29, "c": 10.204}, "sites": [["Sc", "6g", 0.5, 0, 0], ["Sc", "6h", 0.8376, 0.6752, 0.25], ["Al", "2a", 0, 0, 0], ["Al", "2c", "1/3", "2/3", 0.25]], "relaxed_in": "r²SCAN", "starting_structure": "a calculated one from the Alexandria database"}, "values": {"magnetic_order": "ferromagnetic", "kind_of_order_is_decided_in_this_method": true, "net_moment_μB_per_formula_unit": 1.55, "magnetisation_T": 0.21, "site_moments_μB": {"Sc1": 0.39, "Sc2": 0.34, "Al1": -0.06, "Al2": -0.05}, "spin_polarisation_at_fermi_level_percent": 45, "list_of_orders": [{"order": "parallel spins", "energy_meV_per_magnetic_atom": 0}, {"order": "spins opposed in half of the Sc1–Sc2 pairs at 3.15 Å and none of the Sc2–Sc2 pairs at 3.23 Å", "energy_meV_per_magnetic_atom": 9.3}, {"order": "spins opposed in half of the Sc1–Sc2 pairs at 3.15 Å and 2/3 of the Sc2–Sc2 pairs at 3.23 Å (0.3 μB on only 2/3 of the Sc)", "energy_meV_per_magnetic_atom": 12.8}]}, "ground_state": {"method": "r²SCAN", "program": "dft", "energy_above_hull_meV_per_atom": 18}, "notes_on_the_results": {"notes": ["By their coarse meshes of k-points, the list's energies can be several meV off.", "The crystal lies 18 meV per atom above another structure of this formula, one from the Materials Project in space group P6_3/mmc too but with its atoms arranged differently.", "This is the lowest state found from nine collinear starts. The list's distances and energies, per Sc, are from rougher runs with fewer k-points, on the structure relaxed from parallel spins. With the two compared states relaxed and with the full k-points, the best other state lies 8.6 meV per Sc higher. The list leaves out further states, from +13.9 up."]}}